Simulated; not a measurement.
{"material": "Hf0.5Zr0.5O2 with Dy on 18.8% of the cation sites and compensating vacancies on 4.69% of the O sites, stress-free", "series": ["Hf0.5Zr0.5O2 with 6 X on cation sites and 3 anion vacancies, in a cell of 32 formula units, stress-free: the element X changes", "Hf0.5Zr0.5O2 with 2n Dy on cation sites and n anion vacancies, in a cell of 32 formula units, stress-free: the number n changes", "Fluorite oxides with 6 Dy on cation sites and 3 anion vacancies, in a cell of 32 formula units, stress-free: the host changes"], "method": "Plane-wave PAW DFT in our DFT code, with static nuclei, in a neutral periodic cell of 32 formula units, Hf13Zr13Dy6O61. Structures were searched with the learned potential PET-MAD, which also proposed the steps, and relaxed on r²SCAN+rVV10's forces at the k-point (¼, ¼, ¼). Values in r²SCAN, PBEsol and LDA are each relaxed again in that functional, on its own lattice, and HSE06's are single points on the r²SCAN+rVV10 structures. Energies, gaps and charges are taken on four k-points that include Γ, after a search for lower electronic states, which also tries spin in the main method, and in the others if the gap is narrow. A gap is between the last filled and the first empty level there, a defect's included. The smooth cutoff is centred at 570 eV, or 510 eV in HSE06. The cell's edges are free and its angles held. The polar phase's long axis is a, its polar and spacer layers alternate along b, and its polar axis is c. Space groups are those of the pure oxides. The starting state was tested for a plateau by relaxing its atoms further, towards 0.001 eV/Å, and then its cell if they moved, and any fall of over 0.5 meV per formula unit was kept. The reversed states and any minimum on a route weren't tested so. The cations are in one fixed quasi-random arrangement. The 4f shell of Dy is held in the core. Coordinations are Hoppe's effective ones, with their weighted bond lengths. The dopants' and vacancies' sites aren't searched again in the reversed state, so it can differ in energy. Uniform reversal is a climbing elastic band on which the rows of anions along c are held in step, as is the ions' net shift along a and b. The atoms are otherwise free. A barrier is its top over the starting state. That top wasn't tested for a second unstable direction, so a lower way may lie beside it. The polarisation is half the charge that a reversal moves along c, by Berry phases. Those phases, and the images' and the reversed state's energies, are at (¼, ¼, ¼). The steepest slope is the field along c at which the band's own path would run downhill throughout. Nothing is relaxed in a field, so it only estimates the intrinsic coercive field. Real films switch by nuclei and moving walls, at lower fields.", "known_errors": ["The checks against measurements give mean differences, for r²SCAN+rVV10 unless another method is named. Our marks were set beforehand. A value's is in brackets, and changes between compositions or stresses have to be within 50% of their size, with 80% going the right way.", "The polarisation by the tetragonal route, against spontaneous ones inferred from Y-doped HfO2 films: 12% off on 3 values (mark 20%). This met our marks.", "That polarisation, against √3 times the remanent one of (111) HfO2 films with Ce, Y or Zr: 2.1 times as large on 5 values (mark 20%); the changes are 46% off; 2 of 2 go the right way. This missed our marks. A remanent value counts only the part of a film that is polar and switches.", "The steepest slope of a uniform reversal's energy against its polarisation, on the route where it's least, against the coercive fields along c of (111) HfO2 films with Ce, Y or Zr: 7.7 times as large on 5 values (mark 50%). This missed our marks. Films switch by nuclei and moving walls.", "Barriers have no measured values. Other dopants weren't checked, nor the effects of vacancies or strain.", "VASP's r²SCAN+rVV10 differs by 4% on 22 barriers (of 74 meV per formula unit on average).", "In undoped crystals, on 24 barriers (of 106 meV per formula unit on average), the differences from the RPA are 5% for r²SCAN+rVV10, 7% for r²SCAN, 5% for PBEsol, 9% for LDA and 12% for HSE06.", "The free path is searched twice, the second time harder, and the lower sound one is kept. ", "Our DFT code warns that the Berry phases' mesh is coarse, but 2×2×4 k-points changed 15 polarisations by 0.3% at most.", "Another quasi-random arrangement of the dopants changed 48 uniform barriers by 11% on average, and 37 meV per formula unit at most."], "doubts": ["Some of these results are doubtful; see the notes after them."], "starting_state": {"r²SCAN+rVV10": {"a_b_c_A": [5.24, 5.131, 5.138], "volume_per_cation_site_A3": 34.54, "by_element": {"Dy": {"coordination": 6.7, "bond_A": 2.293, "bader_charge_e": 2.2}, "Hf": {"coordination": 6.5, "bond_A": 2.124, "bader_charge_e": 2.72}, "Zr": {"coordination": 6.3, "bond_A": 2.137, "bader_charge_e": 2.68}, "O": {"coordination": 3.3, "bond_A": 2.151, "bader_charge_e": -1.37}}, "mean_anion_shifts_from_fluorite_A": {"tetragonal_along_a": 0.241, "polar_along_c": 0.185, "antipolar_along_c": 0.173}}, "gap_eV": {"r²SCAN+rVV10": 4.22, "HSE06": 5.3}}, "uniform_reversal": {"by the tetragonal structure": {"motion": "The threefold oxygens go back through their fluorite sites, and the same layers end polar.", "no_band_to_a_reversed_state": "In r²SCAN+rVV10 the reversed state relaxed to a structure nearer to the tetragonal phase. It ended 0.33 Å rms from the pure tetragonal phase, with 2 atoms over 0.7 Å from its sites, and 21% of the way to the antipolar phase.", "r²SCAN+rVV10": {"tetragonal_minimum": "a distorted one, in which only 49% of the Hf and Zr that could have eight bonds keep them", "anions'_mean_travel_against_the_cations_A": 0.178, "effective_charge_of_an_anion_over_that_travel_e": -1.99, "images": {"charge_switched_uC_per_cm2": [0.0, 4.1, 9.0, 14.5, 21.0, 27.0, 31.3], "energy_meV_per_formula_unit": [0.0, 2.9, 5.6, 3.6, -3.0, -12.8, -17.6], "largest_force_left_eV_per_A": 0.03}}, "top": {"r²SCAN+rVV10": {"a_b_c_A": [5.22, 5.133, 5.142], "volume_per_cation_site_A3": 34.44, "by_element": {"Dy": {"coordination": 6.9, "bond_A": 2.303, "bader_charge_e": 2.2}, "Hf": {"coordination": 6.4, "bond_A": 2.125, "bader_charge_e": 2.72}, "Zr": {"coordination": 6.3, "bond_A": 2.137, "bader_charge_e": 2.68}, "O": {"coordination": 3.3, "bond_A": 2.153, "bader_charge_e": -1.37}}, "mean_anion_shifts_from_fluorite_A": {"tetragonal_along_a": 0.203, "polar_along_c": 0.127, "antipolar_along_c": 0.108}}, "gap_eV": {"r²SCAN+rVV10": 4.17, "HSE06": 5.24}}}, "with the layers changing roles": {"motion": "The spacer layers turn polar as the polar ones turn into spacers. Halfway is the Pbcn structure, or the tetragonal one where the antipolar shift vanishes.", "no_band_to_a_reversed_state": "In r²SCAN+rVV10 the reversed state relaxed to a structure nearer to the tetragonal phase. It ended 0.33 Å rms from the pure tetragonal phase, with 2 atoms over 0.7 Å from its sites, and 21% of the way to the antipolar phase."}, "across the cation planes": {"motion": "The threefold oxygens go on through a plane of cations, by the Pbcm structure. That moves charge the opposite way to the other two routes.", "no_band_to_a_reversed_state": "In r²SCAN+rVV10 the reversed state distorted past our own limits for counting it as that phase, or changed its variant. It ended 0.36 Å rms from the pure polar phase, with 6 atoms over 0.7 Å from its sites, and 40% of the way to the antipolar phase."}}, "notes_on_the_results": {"doubts": ["The cell that is listed as the polar phase is strongly distorted, and lies 32% of the way to the antipolar phase. The other energies count from it.", "Of two searches for the stress-free polar phase, before any neutral vacancy was added, the less distorted cell was kept, which lay 32% of the way to another phase or variant. The other, at 38%, was 21 meV per formula unit lower in r²SCAN+rVV10."]}, "run_times": ["tighter r²SCAN+rVV10 relaxations of the phases in our DFT code, 12 runs (93 atoms): 72 to 201 s each on 8 vCPUs (AMD EPYC, Intel Xeon).", "one route's r²SCAN+rVV10 relaxations and elastic bands in our DFT code, with starts and steps from PET-MAD, 3 runs (93 atoms): 693 to 1,448 s each on 8 vCPUs (AMD EPYC).", "r²SCAN+rVV10 single points in our DFT code, with a search for lower electronic states and Bader charges (93 atoms): 852 s on 16 vCPUs (AMD EPYC).", "the phases, bands and saddle relaxed again in r²SCAN, in our DFT code, with steps from PET-MAD (93 atoms): 279 s on 8 vCPUs (AMD EPYC).", "tighter r²SCAN relaxations of the phases in our DFT code (93 atoms): 395 s on 8 vCPUs (Intel Xeon).", "r²SCAN single points in our DFT code, with a search for lower electronic states (93 atoms): 335 s on 16 vCPUs (AMD EPYC).", "the phases, bands and saddle relaxed again in PBEsol, in our DFT code, with steps from PET-MAD (93 atoms): 214 s on 8 vCPUs (AMD EPYC).", "tighter PBEsol relaxations of the phases in our DFT code (93 atoms): 188 s on 8 vCPUs (AMD EPYC).", "PBEsol single points in our DFT code, with a search for lower electronic states (93 atoms): 95 s on 16 vCPUs (AMD EPYC).", "the phases, bands and saddle relaxed again in LDA, in our DFT code, with steps from PET-MAD (93 atoms): 417 s on 8 vCPUs (AMD EPYC).", "tighter LDA relaxations of the phases in our DFT code (93 atoms): 162 s on 8 vCPUs (AMD EPYC).", "LDA single points in our DFT code, with a search for lower electronic states (93 atoms): 131 s on 16 vCPUs (Intel Xeon).", "HSE06 single points in our DFT code, with a search for lower electronic states (93 atoms): 43 s on one H200.", "r²SCAN+rVV10 single points in our DFT code, with a search for lower electronic states and Berry phases (93 atoms): 237 s on 16 vCPUs (AMD EPYC).", "r²SCAN+rVV10 single points in our DFT code, with a search for lower electronic states, 2 runs (93 atoms): 151 to 172 s each on 16 vCPUs (AMD EPYC)."]}